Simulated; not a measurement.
{"formula": "Ba2CaCuCr2F14", "space_group": "C2/c", "property": "phonon spectrum", "method": {"name": "harmonic phonons by finite displacements in r²SCAN+U", "program": "The DFT code for the forces and phonopy 4.13 for the interpolation, with our own scripts for the force constants and sums", "known_error": "In our tests of r²SCAN on magnetic insulators, mostly with a U, the highest optical frequency at Γ, without any longitudinal shift, was typically 1% from the measured one and at worst 35% (17 crystals), and the entropy, which lacks the spins' part, up to 22% too low (4)."}, "notes": ["The force constants are from frozen waves at 6 distinct wavevectors, on a superlattice that is at least 10 Å across.", "The LO–TO splitting is from Born charges and ε∞ found by perturbation theory with PBEsol+U, on the crystal as relaxed in PBEsol+U, with a U of 2.8 eV on Cr and 7 eV on Cu, so the longitudinal modes and the highest frequency are less sure than the rest.", "The optical frequencies at Γ are without the shift of the longitudinal modes.", "The sums over the modes are given whether or not the crystal survives to each temperature, and leave out anharmonicity, thermal expansion and the spins' part.", "The forces are those of its calculated ferrimagnetic order at 0 K.", "An instability between the calculated wavevectors could be missed, as could a weak one to a uniform strain.", "The Debye temperature is that of a Debye spectrum with the same mean frequency, and can lie far from the usual one, which rests on the sound waves.", "The dispersion's lines are in the reciprocal axes of the conventional cell, and run from Γ up to the wave that doubles the primitive cell. A point with * is interpolated, which is least sure for the lowest branches, and can make a real mode imaginary. At ζ = 0 the longitudinal modes have their shift for that direction. Only the lowest and the highest modes are listed, and … stands for the rest.", "Wavevectors q are in the reciprocal axes of the conventional cell.", "The remaining notes are on the crystal's structure and ground state.", "r²SCAN+U can choose the wrong magnetic order, or give one to a crystal that really has none."], "caution": "The crystal's structure or ground state is in some doubt; see the notes after the results.", "structure": {"cell": {"a": 13.793, "b": 5.328, "c": 14.72, "beta": 91.5}, "sites": [["Ba", "8f", 0.1898, 0.4345, 0.1207], ["Ca", "4e", 0, 0.9203, 0.25], ["Cu", "4a", 0, 0, 0], ["Cr", "8f", 0.121, 0.4784, 0.3757], ["F", "8f", 0.0088, 0.4303, 0.6555], ["F", "8f", 0.0541, 0.0619, 0.1155], ["F", "8f", 0.0855, 0.2912, 0.4815], ["F", "8f", 0.1224, 0.2016, 0.2932], ["F", "8f", 0.134, 0.2335, 0.9535], ["F", "8f", 0.1596, 0.3054, 0.778], ["F", "8f", 0.2475, 0.0842, 0.5938]], "relaxed_in": "r²SCAN+U (U = 1 eV on Cr)", "starting_structure": "a measured one from the Crystallography Open Database"}, "values": {"has_imaginary_modes": false, "highest_frequency_cm-1": 618, "optical_frequencies_at_gamma_cm-1": [44, 50, 51, 55, 63, 66, 66, 80, 83, 84, 89, 90, 91, 96, 98, 100, 107, 110, 115, 118, 125, 127, 130, 134, 135, 136, 138, 139, 140, 149, 149, 149, 156, 156, 157, 160, 169, 170, 180, 180, 186, 189, 190, 198, 199, 200, 207, 213, 214, 218, 224, 225, 226, 234, 235, 235, 238, 243, 246, 253, 257, 260, 265, 270, 274, 274, 284, 284, 285, 289, 293, 299, 300, 303, 304, 306, 312, 315, 321, 323, 324, 332, 336, 346, 347, 353, 354, 368, 373, 412, 425, 434, 441, 443, 445, 462, 464, 474, 480, 502, 502, 505, 506, 510, 510, 527, 540, 541, 543, 544, 554, 555, 555, 558, 574, 587, 592], "highest_longitudinal_frequency_at_gamma_cm-1": 618, "frequencies_at_zone_boundary_cm-1": {"q = (0, 0, 1/2)": [26, 26, 28, 28, 51, 51, 65, 65, 70, 70, 73, 73, 84, 84, 91, 91, 99, 99, 108, 108, 110, 110, 125, 125, 127, 127, 131, 131, 136, 136, 146, 146, 150, 150, 154, 154, 156, 156, 165, 165, 177, 177, 185, 185, 191, 191, 197, 197, 206, 206, 216, 216, 224, 224, 228, 228, 231, 231, 242, 242, 243, 243, 252, 252, 268, 268, 271, 271, 281, 281, 285, 285, 290, 290, 300, 300, 305, 305, 306, 306, 319, 319, 324, 324, 334, 334, 351, 351, 357, 357, 370, 370, 418, 418, 437, 437, 447, 447, 462, 462, 479, 479, 500, 500, 505, 505, 518, 518, 541, 541, 543, 543, 554, 554, 558, 558, 578, 578, 598, 598], "q = (1, 0, 0)": [49, 53, 53, 54, 56, 64, 68, 71, 72, 75, 79, 79, 84, 86, 89, 89, 98, 107, 110, 111, 112, 119, 121, 123, 125, 125, 130, 131, 137, 138, 143, 144, 146, 148, 151, 152, 155, 159, 162, 164, 171, 171, 173, 183, 184, 184, 198, 200, 202, 209, 214, 222, 224, 227, 229, 230, 230, 231, 232, 245, 250, 251, 254, 260, 264, 268, 269, 273, 274, 283, 283, 288, 288, 291, 295, 298, 304, 308, 310, 314, 315, 322, 324, 327, 333, 336, 345, 347, 351, 357, 367, 369, 415, 421, 441, 442, 442, 447, 458, 464, 465, 482, 503, 503, 504, 504, 505, 509, 530, 532, 536, 542, 548, 548, 552, 557, 593, 600, 603, 613], "q = (1, 0, 1/2)": [52, 52, 56, 56, 65, 65, 69, 69, 73, 73, 76, 76, 80, 80, 92, 92, 101, 101, 111, 111, 117, 117, 121, 121, 123, 123, 130, 130, 137, 137, 143, 143, 147, 147, 152, 152, 154, 154, 163, 163, 170, 170, 180, 180, 184, 184, 200, 200, 204, 204, 222, 222, 226, 226, 230, 230, 233, 233, 237, 237, 246, 246, 254, 254, 267, 267, 272, 272, 278, 278, 286, 286, 290, 290, 299, 299, 304, 304, 310, 310, 320, 320, 325, 325, 334, 334, 346, 346, 355, 355, 368, 368, 418, 418, 441, 441, 446, 446, 460, 460, 474, 474, 498, 498, 504, 504, 516, 516, 527, 527, 543, 543, 548, 548, 551, 551, 597, 597, 609, 609], "q = (1/2, 1/2, 0)": [60, 63, 68, 68, 70, 71, 74, 80, 82, 84, 86, 88, 89, 92, 96, 99, 101, 106, 110, 115, 119, 120, 121, 124, 130, 133, 136, 138, 140, 141, 143, 145, 148, 150, 155, 159, 163, 166, 166, 168, 170, 172, 184, 186, 189, 191, 192, 194, 195, 206, 213, 214, 216, 221, 224, 232, 234, 237, 239, 242, 243, 246, 249, 254, 255, 265, 265, 273, 280, 280, 282, 283, 295, 296, 299, 303, 305, 308, 312, 316, 317, 323, 328, 329, 333, 334, 335, 338, 350, 352, 367, 372, 415, 422, 451, 452, 454, 457, 458, 469, 470, 484, 505, 508, 508, 509, 515, 522, 536, 538, 538, 543, 544, 545, 554, 557, 560, 568, 574, 588], "q = (1/2, 1/2, 1/2)": [61, 65, 67, 69, 70, 72, 77, 78, 80, 82, 86, 89, 90, 93, 96, 98, 104, 107, 113, 113, 119, 119, 121, 126, 127, 131, 136, 138, 139, 142, 145, 146, 148, 150, 155, 156, 164, 165, 168, 169, 169, 174, 181, 184, 190, 192, 193, 196, 197, 204, 213, 213, 216, 221, 228, 229, 235, 236, 240, 240, 243, 247, 248, 251, 260, 264, 270, 272, 274, 276, 277, 285, 297, 298, 301, 302, 307, 309, 313, 317, 320, 321, 327, 329, 332, 334, 334, 336, 350, 351, 369, 369, 417, 419, 452, 452, 455, 457, 463, 464, 472, 483, 503, 503, 509, 511, 517, 525, 537, 538, 541, 542, 544, 545, 548, 554, 563, 568, 575, 587]}, "dispersion_cm-1": {"(ζ, 0, 0)": {"ζ = 0": [0, 0, 0, 44, 50, 52, 55, 63, 66, 66, 80, 83, 84, 89, 90, 91, 96, 99, "…", 558, 574, 587, 592, 617], "ζ = 1/2*": [27, 31, 45, 54, 58, 60, 60, 67, 68, 70, 80, 81, 81, 87, 90, "…", 559, 580, 592, 607, 612], "ζ = 1": [49, 53, 53, 54, 56, 64, 68, 71, 72, 75, 79, 79, 84, 86, 89, 89, "…", 557, 593, 600, 603, 613]}, "(0, ζ, 0)": {"ζ = 0": [0, 0, 0, 45, 50, 51, 55, 63, 66, 66, 80, 83, 87, 89, 91, 91, 96, 100, "…", 555, 574, 586, 587, 592], "ζ = 1/2*": [60, 66, 67, 70, 73, 77, 77, 78, 78, 83, 84, 85, 89, 95, 97, "…", 559, 562, 568, 571, 583], "ζ = 1": [49, 53, 53, 54, 56, 64, 68, 71, 72, 75, 79, 79, 84, 86, 89, 89, "…", 557, 593, 600, 603, 613]}, "(0, 0, ζ)": {"ζ = 0": [0, 0, 0, 44, 50, 54, 55, 63, 66, 73, 80, 83, 84, 89, 90, 94, 96, "…", 558, 574, 587, 592, 597], "ζ = 1/4*": [13, 14, 27, 37, 42, 59, 59, 63, 68, 73, 78, 79, 82, 88, 90, "…", 558, 575, 583, 596, 598], "ζ = 1/2": [26, 26, 28, 28, 51, 51, 65, 65, 70, 70, 73, 73, 84, 84, 91, 91, 99, 99, 108, 108, 110, 110, 125, 125, 127, 127, 131, 131, 136, 136, "…", 543, 543, 554, 554, 558, 558, 578, 578, 598, 598]}}, "density_of_states": {"bin_width_cm-1": 40, "percent_of_modes": [1, 8, 10, 13, 9, 9, 9, 9, 8, 2, 2, 6, 4, 8, 3, 0]}, "mean_frequency_cm-1": 271, "mean_frequency_by_element_cm-1": {"Ba": 94, "Ca": 226, "Cu": 212, "Cr": 346, "F": 293}, "debye_temperature_of_the_mean_frequency_K": 520, "widest_gap_cm-1": 34, "branch_groups": [{"branches": 92, "range_cm-1": [0, 378], "kinetic_energy_percent": {"F": 68, "Ba": 13}}, {"branches": 2, "range_cm-1": [412, 425], "kinetic_energy_percent": {"F": 97}}, {"branches": 8, "range_cm-1": [434, 484], "kinetic_energy_percent": {"F": 91}}, {"branches": 18, "range_cm-1": [498, 618], "kinetic_energy_percent": {"F": 69, "Cr": 27}}], "zero_point_energy_meV_per_atom": 50.4, "vibrational_free_energy_meV_per_atom": {"50 K": 50, "100 K": 48, "200 K": 35, "298 K": 13, "600 K": -93, "1000 K": -290}, "vibrational_entropy_J_per_K_mol_atoms": {"50 K": 2.2, "100 K": 7.3, "200 K": 17.3, "298 K": 25.1, "600 K": 41.0, "1000 K": 53.4}, "isochoric_heat_capacity_J_per_K_mol_atoms": {"50 K": 4.5, "100 K": 10.7, "200 K": 18.0, "298 K": 21.1, "600 K": 23.8, "1000 K": 24.5}, "isochoric_specific_heat_at_298_K_J_per_g_K": 0.564, "mean_on_site_force_constant_N_per_m": {"Ba": 88, "Ca": 139, "Cu": 239, "Cr": 475, "F": 120}, "rms_displacement_along_one_axis_at_298_K_Å": {"Ba": 0.098, "Ca": 0.09, "Cu": 0.09, "Cr": 0.081, "F": 0.116}, "rms_displacement_along_one_axis_at_0_K_Å": {"Ba": 0.039, "Ca": 0.048, "Cu": 0.043, "Cr": 0.04, "F": 0.065}, "rms_displacement_by_axis_at_298_K_Å": {"Ba": {"a": 0.094, "b": 0.099, "c": 0.101}, "Ca": {"a": 0.099, "b": 0.086, "c": 0.083}, "Cu": {"a": 0.097, "b": 0.089, "c": 0.082}, "Cr": {"a": 0.083, "b": 0.078, "c": 0.082}, "F": {"a": 0.117, "b": 0.112, "c": 0.118}}}, "ground_state": {"method": "r²SCAN+U", "program": "dft", "energy_above_hull_meV_per_atom": 0, "magnetic_order": "ferrimagnetic", "kind_of_order_is_decided_in_this_method": false}, "notes_on_the_results": {"notes": ["The zone's boundary is listed only where a wave doubles the cell. The softest mode there has 37% of its kinetic energy on Ba, 36% on F and 13% on Cr, and moves the atoms mostly along a.", "The remaining notes are on the crystal's structure and ground state.", "The magnetic order is undecided, since the lowest states are too close to rank with confidence.", "The crystal has moments on Cu, which has no U, and in our tests on such compounds the gap in r²SCAN+U was typically a third of HSE06's."]}, "run_times": {"this_property": ["r²SCAN+U single point, 280 runs (spin-polarised): from 44 s (40 atoms, 64 k-points) to 13 min (80 atoms, 32 k-points) on 16 vCPUs, summing to 15 h.", "PBEsol+U single point, 3 runs (40 atoms, spin-polarised): from 15 s (24 k-points) to 39 s (80 k-points) on 16 vCPUs (AMD EPYC), summing to 77 s.", "PBEsol+U search for the lowest filling of the orbitals (40 atoms, 9 k-points, spin-polarised, light settings): 90 s on 4 vCPUs (AMD EPYC).", "PBEsol+U relaxation (40 atoms, 24 k-points, spin-polarised, 5 steps): 39 s on 16 vCPUs (AMD EPYC).", "PBEsol+U single point with band energies, 2 runs (40 atoms, 80 k-points, spin-polarised): 59 s (bands at 45 k-points) and 82 s (bands at 53 k-points) on 16 vCPUs (AMD EPYC).", "PBEsol+U DFPT permittivity and Born charges with their ground state (40 atoms, 30 k-points, further k-points of its own for the field's response, spin-polarised): 3.9 min on 16 vCPUs (Intel Xeon).", "phonopy, phonon spectrum and thermal properties from given force constants (40 atoms): 21 s on 4 vCPUs (AMD EPYC).", "phonopy, phonon density of states from given force constants (40 atoms): 8 s on 4 vCPUs (AMD EPYC).", "phonopy, phonon dispersion from given force constants (40 atoms): 2 s on 4 vCPUs (AMD EPYC).", "Together these used 243 vCPU-hours."]}}